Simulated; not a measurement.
{"material": "amorphous Cu₆₈Ti₂₄N₈", "family": "amorphous metals", "design": {"base": "Cu", "second": "N", "second_percent": 8, "third": "Ti", "third_percent": 24, "fourth": null, "fourth_percent": 0}, "nominal_atomic_percent": {"Cu": 68.0, "N": 8.0, "Ti": 24.0}, "method": "The learned potential PET-MAD-S 1.6 cooled 6 melts of about 100 atoms (starting temperature 2700 to 3000 K) at 59 to 65 K/ps, with its pressure corrected to DFT's, to 45% of their starting temperature, and then to 300 K in a few ps. r²SCAN then relaxed each glass's atoms and volume at 0 K. Where there is nitrogen, springs keep its atoms from pairing while a cell is hot, so a real melt might lose that nitrogen as gas. So fast a quench leaves more disorder than a real glass has, and the composition may really crystallise or unmix. VASP then calculated the cells in r²SCAN at one k-point, without spin. A cell counts as relaxed if no force is over 0.15 eV/Å. For the moduli, our DFT code relaxed the atoms of each cell further, to a tolerance of 0.01 eV/Å, in r²SCAN at one k-point, at VASP's volume and with spin treated as in VASP. In the cells that gave moduli, no atom moved by more than 0.04 Å. Our DFT code then relaxed the atoms again under each of six strains, at ±1%. A cell gives no moduli if an atom then moves by over 0.15 Å. The cells that stay elastic may be stiffer than the others. A standard error from two or three cells can be far too small. One k-point is coarse for a metal, so a finer mesh could move the moduli either way. The moduli are Voigt's averages, an upper bound. Neighbours are counted within the mean of their solid-angle shells (but within 0.4 Å of the sum of their covalent radii for a pair with N), and their means are over the atoms. The mean bond length averages each kind of bond's median. In the list of neighbours alone, the pairs of Ti with any metal are instead counted up to the first minimum in each pair's radial distribution function, pooled over our metallic glasses: 3.60 Å for Cu–Ti and 3.84 Å for Ti–Ti. Those minima are broad, and cutoffs that were 0.1 Å shorter would lower the count around Ti by 2%. The longest of those pairs needn't touch. Of the pairs that lie beyond the solid-angle shells, 30% are of two metal atoms that are bonded to the same N atom, and so are second neighbours, as in a nitride. The solid-angle shells leave out a large atom's furthest neighbours, so the mean coordination number is under this list's average of 12.3, and the mean bond length is shorter than it would be over this list's pairs. Counts up to those minima weren't in the check against measurements. The formation energy is from the elements' crystals and molecules, whose runs had their own cutoff and k-meshes, with no correction.", "check_against_measurements": {"summary": "Against measurements on amorphous metals, this method's mean error, and its root-mean-square error in a change, were: density 3% high and 9% (31 cases); Young's modulus 9% low and 17% (58 cases, and 2 with no value). Over amorphous materials of all sorts, they were 1% high and 2% for 50 bond lengths, and 1% high and 13% for 53 coordination numbers. No formation energy or thermal conductivity was compared. Magnetisations were compared almost only for alloys rich in Fe, Co and Ni. The spins start parallel, so a dilute alloy can keep a moment here and really be no ferromagnet, as Co₄₅Y₅₅ did, with 0.12 T. Moduli for which DFT relaxed the atoms under strain, as here, weren't compared with measurements. In those that were, a learned potential proposed how the atoms shift, which relaxes them less fully, and so gives stiffer values. So this record's method is probably further below measured moduli, on average, than that comparison shows.", "properties": {"density": {"bar": "missed, with an error in a change of 9%, against a bar of 5.5% and 80% for predicting no change", "least_change_taken_as_resolved": "10%"}, "Young's modulus": {"bar": "unchecked", "least_change_taken_as_resolved": "22%"}}}, "caution": "Some of these results are doubtful; see the notes after them.", "density_g_per_cm3": {"mean": 7.382, "standard_error": 0.014, "cells": 6}, "youngs_modulus_gpa": {"mean": 94.926, "standard_error": 2.403, "cells": 3}, "mean_coordination": {"mean": 11.507, "standard_error": 0.032, "cells": 6}, "mean_bond_length_angstrom": {"mean": 2.596, "standard_error": 0.001, "cells": 6}, "formation_energy_ev_per_atom": {"mean": -0.199, "standard_error": 0.005, "cells": 6}, "reuss_lower_bound_on_youngs_modulus_gpa": 79.075, "neighbours": {"Cu": {"Cu": {"number": 8.784, "median_distance_angstrom": 2.534}, "N": {"number": 0.054, "median_distance_angstrom": 2.106}, "Ti": {"number": 3.088, "median_distance_angstrom": 2.767}}, "N": {"Cu": {"number": 0.458, "median_distance_angstrom": 2.106}, "Ti": {"number": 4.854, "median_distance_angstrom": 2.033}}, "Ti": {"Cu": {"number": 8.75, "median_distance_angstrom": 2.767}, "N": {"number": 1.618, "median_distance_angstrom": 2.033}, "Ti": {"number": 5.486, "median_distance_angstrom": 3.019}}}, "notes_on_the_results": {"known_limit": "A later test found that the cells of amorphous Cu₆₈Ti₂₄N₈ have partly unmixed. On average, Cu is 82% of the atoms in a cell's richer half and 54% in the other, where a random mix would give about 76% and 60%. The means over the cells may therefore depend on their size, and needn't be a uniform film's.", "remarks": ["Cell 1 gave no elastic constants. An atom moved by over 0.15 Å under a strain of 1%, which doesn't count as elastic.", "Cell 3 gave no elastic constants. An atom moved by over 0.15 Å under a strain of 1%, which doesn't count as elastic.", "Cell 6 gave no elastic constants. An atom moved by over 0.15 Å under a strain of 1%, which doesn't count as elastic."]}, "run_times": ["tight r²SCAN relaxation in our DFT code, 6 runs (100 atoms): 26 to 36 s each on 16 vCPUs (AMD EPYC, Intel Xeon).", "r²SCAN relaxations in our DFT code at a strain of each sign, 21 runs (100 atoms): 56 to 252 s each on 16 vCPUs (AMD EPYC, Intel Xeon)."]}